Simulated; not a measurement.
{"title": "GeH₄(g) + Cl* → H* + GeH₃Cl(g), at a surface Ge atom next to Si on Cl-covered Si(001)-2×1", "sort": "exchange with a surface group", "process": "epitaxy on Si from the vapour, or its doping, pretreatment or contamination", "equation": "GeH₄(g) + Cl* → H* + GeH₃Cl(g)", "surface": "Cl-covered Si(001)-2×1: rows of dimers, eight to a cell. Each dangling bond bears Cl. The site is the two atoms of one dimer (Ge and Si), which each bear Cl. The step takes place at the first of those two atoms. In the equation, * marks a group on the surface.", "molecules": ["germane"], "series": [{"series": "exchange with a surface group, as the reaction changes (crystal: Si; face: (001)-2×1; cover of the other sites: Cl; at a surface Ge atom next to Si)", "what_changes": "the reaction", "here": "GeH₄(g) + Cl* → H* + GeH₃Cl(g)"}, {"series": "exchange with a surface group, as the site's atoms change (reaction: GeH₄(g) + Cl* → H* + GeH₃Cl(g); crystal: Si; face: (001)-2×1; cover of the other sites: Cl)", "what_changes": "the site's atoms", "here": "at a surface Ge atom next to Si"}], "method": {"slab": "The slab has 7 atomic layers, and was built at the bulk's r²SCAN+rVV10 lattice constants. Its lowest two layers are held, as is the underside's ending of H. The top's reconstruction and cover were chosen, and weren't tested against others. For this record DFT relaxed all but the 64 held atoms of the slab's 160 (GeSi₁₁₁H₃₂Cl₁₆), in a periodic cell of 15.37 by 15.37 Å at 90° (2.36 nm²) that is 27.5 Å high.", "dft": "Plane-wave PAW DFT in our DFT code, with a cutoff of 510 eV (around which the plane waves fade out), the single k-point (0.25, 0.25), Gaussian smearing of 0.02 eV and a dipole correction. Each gas is one molecule in a box, at the same cutoff. Structures were converged on r²SCAN+rVV10's own forces, to 0.03 eV/Å unless a doubt says otherwise, by our optimiser, in which a learned potential only chooses the next point. Each energy is then a single point with a search for lower electronic states, magnetic ones included. The values in HSE06-D3(BJ), rev-vdW-DF2, RPBE and ωB97M-V are such single points on r²SCAN+rVV10's structures, and not those methods' own minima or saddles. RPBE has no dispersion term, so can put a state that dispersion binds, as it does a large adsorbed molecule, far too high.", "search": "Paths were searched with the potential PET-MAD (PET-MAD-S 1.6, learned from r²SCAN without spin), with D3(BJ) added. From 1 choice of reacting atoms it relaxed 112 poses with the bonds half made, tried to climb from 17 of them to saddles, and drove the bonds from 10 other starts, and found 13 paths, repeats included. 3 of the lowest paths were then tried in DFT. The record gives one that runs downhill from the gas if there is one, and otherwise the lowest, preferring those without side reactions. Each saddle has a negative curvature in DFT, and was followed down on both sides. A lower path, or another reaction altogether, may exist. Any barrier between the gas and the path's start wasn't searched for in DFT.", "zero_point_terms": "They are harmonic, from the vibrations of 10 atoms at and around the reacting bonds, with all the others held. Each is for r²SCAN+rVV10's own states, and needn't suit a method whose value is between others.", "warnings": "The optimiser's points go through the program's interface for dynamics, which can warn of a trajectory's energy whenever the search jumps to an unrelated structure. A real change of electronic state at a given structure shows against its single point, and is then listed as a doubt."}, "known_errors": ["This sort of step hasn't been checked against measurements. Where 17 of our saddles' energies from the gas were set against experiments, mostly for small molecules on silicon and metals, r²SCAN+rVV10 was off by 0.38 eV on average (70% of their mean size), and too low in 16. On the same structures the error was 0.30 eV (55%) in rev-vdW-DF2, 0.28 eV (51%) in RPBE.", "In 94 random steps of this kind, a second search with two to four times the tries found a path more than 0.1 eV lower, or one with no barrier, in 6, where barriers averaged 1.0 eV. Six slower ones hadn't ended, and neither search can find a mechanism that wasn't among its routes.", "On our structures, mostly of non-metals, VASP's single points repeated 133 of r²SCAN+rVV10's barriers to 0.008 eV on average (1% of their mean size), and 159 reaction energies to 0.012 eV (1%). A finer k-mesh moved such values by under 0.01 eV on average (under 1%), and by 0.17 eV at most.", "Energies are electronic ones, extrapolated to no smearing, with no zero-point, thermal or entropy terms and no spin–orbit coupling. They hold for this slab and coverage, and the slab's size wasn't varied for this case."], "reacting_bonds": {"site_and_mechanism": "the two bonds swap partners", "bonds_to_form": ["H162–Ge11", "Ge161–Cl159"], "bonds_to_break": ["H162–Ge161", "Ge11–Cl159"]}, "outcome": "Two saddles were found on the path.", "values": [{"quantity": "barrier", "definition": "The energy of saddle 2 less that of the path's start. It's the path's largest rise from a minimum to a later saddle.", "eV": {"r²SCAN+rVV10": 1.4, "HSE06-D3(BJ)": 1.38, "rev-vdW-DF2": 1.29, "RPBE": 1.97, "ωB97M-V": 1.41}, "agreement": "The slab's 4 methods with dispersion span 0.12 eV, or 9% of r²SCAN+rVV10's value.", "zero_point_term_to_add_eV": {"r²SCAN+rVV10": -0.01}}, {"quantity": "saddle's energy from the gas", "definition": "The energy of saddle 2 less that of the reactants apart. It's negative where the saddle lies below the gas's level.", "eV": {"r²SCAN+rVV10": 1.26, "HSE06-D3(BJ)": 1.19, "rev-vdW-DF2": 1.16, "RPBE": 2.05, "ωB97M-V": 1.25}, "agreement": "The slab's 4 methods with dispersion agree on the sign, and span 0.10 eV, or 8% of r²SCAN+rVV10's value. RPBE, without dispersion, has the same sign as r²SCAN+rVV10.", "zero_point_term_to_add_eV": {"r²SCAN+rVV10": 0.01}}, {"quantity": "reverse barrier", "definition": "The energy of saddle 2 less that of the path's end. It's the largest such rise on the way back from the path's end.", "eV": {"r²SCAN+rVV10": 1.21, "HSE06-D3(BJ)": 1.21, "rev-vdW-DF2": 1.06, "RPBE": 1.19, "ωB97M-V": 1.4}, "agreement": "The slab's 4 methods with dispersion span 0.34 eV, or 28% of r²SCAN+rVV10's value.", "zero_point_term_to_add_eV": {"r²SCAN+rVV10": -0.05}}, {"quantity": "largest rise", "definition": "Each method's own largest rise from one state to a later one, between the reactants and the products, among the states that it calculated. In r²SCAN+rVV10 it's from the path's start to saddle 2.", "eV": {"r²SCAN+rVV10": 1.4, "HSE06-D3(BJ)": 1.38, "rev-vdW-DF2": 1.29, "RPBE": 2.05, "ωB97M-V": 1.41}, "agreement": "The slab's 4 methods with dispersion span 0.12 eV, or 9% of r²SCAN+rVV10's value.", "zero_point_term_to_add_eV": {"r²SCAN+rVV10": -0.01}}, {"quantity": "adsorption energy", "definition": "The energy of the path's start less that of the reactants apart. It's negative where the gas binds, before it reacts. Only places near the reacting sites were searched.", "eV": {"r²SCAN+rVV10": -0.14, "HSE06-D3(BJ)": -0.19, "rev-vdW-DF2": -0.13, "RPBE": 0.08, "ωB97M-V": -0.16}, "agreement": "The slab's 4 methods with dispersion agree on the sign, and span 0.06 eV, or 43% of r²SCAN+rVV10's value. RPBE, without dispersion, has the opposite sign to r²SCAN+rVV10.", "zero_point_term_to_add_eV": {"r²SCAN+rVV10": 0.02}}, {"quantity": "reaction energy", "definition": "The energy of the products apart less that of the reactants apart. It's negative where the step releases energy. The surface after was relaxed from this path's end, and may not be in its lowest form.", "eV": {"r²SCAN+rVV10": 0.02, "HSE06-D3(BJ)": 0.04, "rev-vdW-DF2": 0.04, "RPBE": -0.15, "ωB97M-V": -0.02}, "agreement": "The slab's 4 methods with dispersion lie on both sides of zero, and span 0.06 eV.", "zero_point_term_to_add_eV": {"r²SCAN+rVV10": 0.03}}, {"quantity": "reaction energy before anything leaves", "definition": "The energy of the path's end less that of the reactants apart.", "eV": {"r²SCAN+rVV10": 0.05, "HSE06-D3(BJ)": -0.02, "rev-vdW-DF2": 0.1, "RPBE": 0.87, "ωB97M-V": -0.15}, "agreement": "The slab's 4 methods with dispersion disagree on the sign, and span 0.25 eV. RPBE, without dispersion, has the same sign as r²SCAN+rVV10.", "zero_point_term_to_add_eV": {"r²SCAN+rVV10": 0.06}}, {"quantity": "desorption energy of what leaves", "definition": "The energy of the products apart less that of the path's end. It includes the surface's relaxation afterwards, and no barrier to it was searched for.", "eV": {"r²SCAN+rVV10": -0.03, "HSE06-D3(BJ)": 0.07, "rev-vdW-DF2": -0.06, "RPBE": -1.02, "ωB97M-V": 0.13}, "agreement": "The slab's 4 methods with dispersion disagree on the sign, and span 0.19 eV.", "zero_point_term_to_add_eV": {"r²SCAN+rVV10": -0.03}}], "rate_constants": {"about": "log₁₀ of rates in s⁻¹ over one saddle at one site, by harmonic transition-state theory. Each takes its method's energies, and r²SCAN+rVV10's quantum vibrations of the atoms that the zero-point terms cover, with those under 50 cm⁻¹ raised to that. The spread is that of the methods with dispersion. It isn't the whole error, since tunnelling, other paths, anharmonic motion and the other atoms' entropy are left out. None is given where a barrier is too low for the theory, or from a molecule that the method binds by under 3kT. They haven't been checked against measurements, and aren't rates of growth or etching.", "tables": [{"of": "From the gas over saddle 2. It's for a free site and an ideal gas at 1 Torr, and holds while adsorbed molecules mostly desorb again. None is given where they would mostly fill the site.", "rates": [{"celsius": 400, "log10_per_second": {"r²SCAN+rVV10": -7.2, "HSE06-D3(BJ)": -6.7, "rev-vdW-DF2": -6.4, "RPBE": -13.1, "ωB97M-V": -7.1}, "spread_in_decades": 0.8}, {"celsius": 600, "log10_per_second": {"r²SCAN+rVV10": -4.9, "HSE06-D3(BJ)": -4.4, "rev-vdW-DF2": -4.3, "RPBE": -9.4, "ωB97M-V": -4.8}, "spread_in_decades": 0.6}, {"celsius": 800, "log10_per_second": {"r²SCAN+rVV10": -3.3, "HSE06-D3(BJ)": -3.0, "rev-vdW-DF2": -2.9, "RPBE": -7.1, "ωB97M-V": -3.3}, "spread_in_decades": 0.4}, {"celsius": 1000, "log10_per_second": {"r²SCAN+rVV10": -2.3, "HSE06-D3(BJ)": -2.0, "rev-vdW-DF2": -1.9, "RPBE": -5.4, "ωB97M-V": -2.2}, "spread_in_decades": 0.4}]}]}, "states": {"about": "All of these are r²SCAN+rVV10's, unless a key names another method. An atom's number is its place in the cell, and a bonded neighbour is any atom within about 1.3 times the sum of the covalent radii, which at a saddle can be a mere contact. Energies count from the surface before the step, with any arriving gas far away. An imaginary wavenumber is from DFT's curvature along a direction that the optimiser's model gave, so its size is a lower limit. Stiff vibrations are the harmonic ones above 1300 cm⁻¹, of the atoms around the reacting bonds alone. Bader's charges are left out where their basins were doubtful, and on a slab with covalent bonds between like atoms, where their signs can mislead. Löwdin's are on another scale, and are too positive by the electrons that their orbitals miss, as their mean shows. A slab's gap and edges are those of the whole thin slab at its k-points, surface states and underside included, so they aren't the material's own. Those points omit Γ, so they can overstate even the slab's gap, and serve only to compare states. Where a molecule has no bound empty level, its LUMO is a state of its box. The dipole is the whole cell's, and is positive where its positive end is on top.", "in_order": [{"state": "the surface before the step", "is": "a minimum", "lengths_Å": {"Ge11–Cl159": 2.16}, "bonded_neighbours_Å": {"Ge11": "Cl159 2.16, Si23 2.40, Si27 2.40, Si12 2.46", "Cl159": "Ge11 2.16"}, "loewdin_charges_e": {"Ge11": 0.25, "Cl159": -0.22, "mean of all atoms": 0.04}, "gap_eV": {"r²SCAN+rVV10": 1.84, "HSE06-D3(BJ)": 2.31}, "band_edges_from_the_vacuum_eV": {"r²SCAN+rVV10": {"highest_filled": -6.41, "lowest_empty": -4.57}, "HSE06-D3(BJ)": {"highest_filled": -6.75, "lowest_empty": -4.44}}, "dipole_e_Å": -1.24}, {"state": "the arriving gas", "is": "a molecule of GeH₄", "lengths_Å": {"H162–Ge161": 1.52}, "stiff_vibrations_per_cm": [2165, 2175, 2176, 2176], "bonded_neighbours_Å": {"Ge161": "H162 1.52, H165 1.52, H164 1.52, H163 1.52", "H162": "Ge161 1.52"}, "loewdin_charges_e": {"Ge161": 0.39, "H162": -0.04, "mean of all atoms": 0.04}, "homo_lumo_gap_eV": {"r²SCAN+rVV10": 8.5, "HSE06-D3(BJ)": 8.66}}, {"state": "the path's start", "is": "a minimum", "energy_eV": -0.14, "lengths_Å": {"H162–Ge11": 4.67, "Ge161–Cl159": 3.69, "H162–Ge161": 1.52, "Ge11–Cl159": 2.17}, "stiff_vibrations_per_cm": [2156, 2166, 2171, 2183], "bonded_neighbours_Å": {"Ge11": "Cl159 2.17, Si27 2.40, Si23 2.40, Si12 2.46", "Cl159": "Ge11 2.17", "Ge161": "H162 1.52, H165 1.52, H163 1.52, H164 1.52", "H162": "Ge161 1.52"}, "loewdin_charges_e": {"Ge11": 0.25, "Cl159": -0.22, "Ge161": 0.37, "H162": -0.05, "mean of all atoms": 0.04}, "gap_eV": {"r²SCAN+rVV10": 1.84, "HSE06-D3(BJ)": 2.31}, "dipole_e_Å": -1.27}, {"state": "saddle 1", "is": "a saddle", "energy_eV": 1.09, "lengths_Å": {"H162–Ge11": 1.85, "Ge161–Cl159": 3.39, "H162–Ge161": 1.6, "Ge11–Cl159": 2.84}, "angles_deg": {"Ge161–H162–Ge11": 156, "Cl159–Ge11–H162": 75, "H162–Ge161–Cl159": 61, "Ge11–Cl159–Ge161": 65}, "imaginary_wavenumber_per_cm": 108, "stiff_vibrations_per_cm": [1797, 2169, 2207, 2223], "bonded_neighbours_Å": {"Ge11": "H162 1.85, Si27 2.35, Si23 2.37, Si12 2.45", "Cl159": "Si27 2.62", "Ge161": "H163 1.51, H165 1.51, H164 1.52, H162 1.60", "H162": "Ge161 1.60, Ge11 1.85"}, "loewdin_charges_e": {"Ge11": 0.22, "Cl159": -0.45, "Ge161": 0.53, "H162": -0.09, "mean of all atoms": 0.04}, "gap_eV": {"r²SCAN+rVV10": 1.37, "HSE06-D3(BJ)": 1.85}, "dipole_e_Å": -0.81, "other_bonds_since_the_reactants": "Si27–Cl159 formed"}, {"state": "intermediate 1", "is": "a minimum", "energy_eV": 0.95, "lengths_Å": {"H162–Ge11": 1.87, "Ge161–Cl159": 3.55, "H162–Ge161": 1.6, "Ge11–Cl159": 3.35}, "other_bonds_since_the_reactants": "Si27–Cl159 formed"}, {"state": "saddle 2", "is": "a saddle", "energy_eV": 1.26, "lengths_Å": {"H162–Ge11": 1.64, "Ge161–Cl159": 2.69, "H162–Ge161": 1.76, "Ge11–Cl159": 3.22}, "angles_deg": {"Ge161–H162–Ge11": 159, "Cl159–Ge11–H162": 57, "H162–Ge161–Cl159": 71, "Ge11–Cl159–Ge161": 68}, "imaginary_wavenumber_per_cm": 186, "stiff_vibrations_per_cm": [1732, 2084, 2195, 2238], "bonded_neighbours_Å": {"Ge11": "H162 1.64, Si27 2.36, Si23 2.38, Si12 2.43", "Cl159": "Ge161 2.69", "Ge161": "H163 1.51, H165 1.51, H164 1.54, H162 1.76, Cl159 2.69", "H162": "Ge11 1.64, Ge161 1.76"}, "loewdin_charges_e": {"Ge11": 0.16, "Cl159": -0.45, "Ge161": 0.61, "H162": -0.08, "mean of all atoms": 0.04}, "gap_eV": {"r²SCAN+rVV10": 1.65, "HSE06-D3(BJ)": 2.16}, "dipole_e_Å": -0.83}, {"state": "the path's end", "is": "a minimum", "energy_eV": 0.05, "lengths_Å": {"H162–Ge11": 1.53, "Ge161–Cl159": 2.18, "H162–Ge161": 3.01, "Ge11–Cl159": 3.42}, "stiff_vibrations_per_cm": [2113, 2174, 2198, 2199], "bonded_neighbours_Å": {"Ge11": "H162 1.53, Si23 2.39, Si27 2.39, Si12 2.43", "Cl159": "Ge161 2.18", "Ge161": "H163 1.52, H164 1.52, H165 1.52, Cl159 2.18", "H162": "Ge11 1.53"}, "loewdin_charges_e": {"Ge11": 0.05, "Cl159": -0.27, "Ge161": 0.61, "H162": -0.01, "mean of all atoms": 0.04}, "gap_eV": {"r²SCAN+rVV10": 1.85, "HSE06-D3(BJ)": 2.32}, "dipole_e_Å": -0.74}, {"state": "the surface after the step", "is": "a minimum", "lengths_Å": {"H162–Ge11": 1.53}, "stiff_vibrations_per_cm": [2104], "bonded_neighbours_Å": {"Ge11": "H162 1.53, Si27 2.39, Si23 2.39, Si12 2.45", "H162": "Ge11 1.53"}, "loewdin_charges_e": {"Ge11": 0.04, "H162": 0.02, "mean of all atoms": 0.04}, "gap_eV": {"r²SCAN+rVV10": 1.85, "HSE06-D3(BJ)": 2.31}, "band_edges_from_the_vacuum_eV": {"r²SCAN+rVV10": {"highest_filled": -6.33, "lowest_empty": -4.48}, "HSE06-D3(BJ)": {"highest_filled": -6.67, "lowest_empty": -4.35}}, "dipole_e_Å": -1.13}, {"state": "the leaving gas", "is": "a molecule of GeH₃Cl", "lengths_Å": {"Ge161–Cl159": 2.15}, "stiff_vibrations_per_cm": [2168, 2184, 2184], "bonded_neighbours_Å": {"Cl159": "Ge161 2.15", "Ge161": "H163 1.52, H164 1.52, H165 1.52, Cl159 2.15"}, "loewdin_charges_e": {"Cl159": -0.29, "Ge161": 0.65, "mean of all atoms": 0.05}, "homo_lumo_gap_eV": {"r²SCAN+rVV10": 6.65, "HSE06-D3(BJ)": 7.32}}]}, "structures": {"about": "Positions in Å of the reacting groups and the atoms that hold them, with the vacuum along +z. The slab is periodic in its plane, so two bonded atoms may be printed a cell apart. The minima and saddles are r²SCAN+rVV10's.", "the path's start": "Ge11 8.41 7.69 14.98; Si12 10.87 7.69 14.99; Si23 7.77 5.73 13.76; Si27 7.77 9.65 13.76; Cl159 7.66 7.70 17.01; Ge161 9.12 6.21 20.06; H162 9.86 5.58 18.89; H163 7.63 5.91 19.94; H164 9.64 5.62 21.37; H165 9.34 7.71 20.06", "saddle 1": "Ge11 8.50 7.65 14.83; Si12 10.95 7.67 14.96; Si23 7.76 5.69 13.73; Si27 7.68 9.64 13.88; Cl159 6.12 8.84 15.83; Ge161 8.04 7.33 18.17; H162 8.44 7.18 16.63; H163 6.61 6.86 18.22; H164 9.03 6.42 18.87; H165 8.24 8.80 18.47", "saddle 2": "Ge11 8.52 7.68 14.86; Si12 10.94 7.68 14.95; Si23 7.77 5.71 13.75; Si27 7.74 9.65 13.82; Cl159 5.83 9.08 15.93; Ge161 7.09 7.72 17.88; H162 8.11 7.74 16.44; H163 6.05 6.66 17.63; H164 8.36 7.13 18.51; H165 6.71 8.99 18.61", "the path's end": "Ge11 8.47 7.65 15.03; Si12 10.89 7.67 14.96; Si23 7.79 5.75 13.75; Si27 7.80 9.62 13.85; Cl159 5.83 9.33 16.41; Ge161 6.26 8.88 18.50; H162 8.07 7.55 16.50; H163 5.99 7.40 18.66; H164 7.72 9.24 18.70; H165 5.31 9.76 19.29"}, "run_times": ["relaxations with the learned potential PET-MAD and D3(BJ) (160 atoms): 21 s on 8 vCPUs (Intel Xeon).", "search for the step's paths with the learned potential PET-MAD and D3(BJ) (165 atoms): 2,656 s on 16 vCPUs (Intel Xeon).", "r²SCAN+rVV10 relaxation in our DFT code, with the learned potential PET-MAD choosing the steps, 3 runs (160 to 165 atoms): 69 to 89 s each on 16 vCPUs (AMD EPYC).", "r²SCAN+rVV10 single point in our DFT code, with a search for lower electronic states, 8 runs (160 to 165 atoms): 97 to 176 s each on 16 vCPUs (AMD EPYC).", "r²SCAN+rVV10 relaxation of a molecule in our DFT code, with the learned potential PET-MAD choosing the steps, 2 runs (5 atoms): 18 to 31 s each on 8 vCPUs (AMD EPYC).", "r²SCAN+rVV10 single point of a molecule in our DFT code, with a search for lower electronic states, 2 runs (5 atoms): 19 to 27 s each on 8 vCPUs (AMD EPYC).", "r²SCAN+rVV10 search for saddles and their ends in our DFT code, with the learned potential PET-MAD choosing the steps (165 atoms): 1,162 s on 16 vCPUs (AMD EPYC).", "rev-vdW-DF2 single point of a molecule in our DFT code, with a search for lower electronic states, 2 runs (5 atoms): 11 to 16 s each on 8 vCPUs (AMD EPYC).", "RPBE single point of a molecule in our DFT code, with a search for lower electronic states, 2 runs (5 atoms): 6 to 10 s each on 8 vCPUs (AMD EPYC).", "HSE06-D3(BJ) single point of a molecule in our DFT code, with a search for lower electronic states, 2 runs (5 atoms): 16 to 24 s each on 8 vCPUs (AMD EPYC).", "ωB97M-V single point of a molecule in our DFT code, with a search for lower electronic states, 2 runs (5 atoms): 36 to 49 s each on 8 vCPUs (AMD EPYC).", "rev-vdW-DF2 single point in our DFT code, with a search for lower electronic states (160 atoms): 65 s on 16 vCPUs (AMD EPYC).", "RPBE single point in our DFT code, with a search for lower electronic states (160 atoms): 53 s on 16 vCPUs (AMD EPYC).", "HSE06-D3(BJ) single point in our DFT code, with a search for lower electronic states (160 atoms): 21 s on one H200.", "ωB97M-V single point in our DFT code, with a search for lower electronic states (160 atoms): 74 s on one H200.", "rev-vdW-DF2 single points on 5 structures in our DFT code, with a search for lower electronic states (165 atoms): 592 s on 16 vCPUs (AMD EPYC).", "RPBE single points on 5 structures in our DFT code, with a search for lower electronic states (165 atoms): 507 s on 16 vCPUs (AMD EPYC).", "HSE06-D3(BJ) single points on 5 structures in our DFT code, with a search for lower electronic states (165 atoms): 105 s on one H200.", "ωB97M-V single points on 5 structures in our DFT code, with a search for lower electronic states (165 atoms): 376 s on one H200.", "r²SCAN+rVV10 force constants by finite differences in our DFT code, 6 runs (160 to 165 atoms): 378 to 1,348 s each on 16 vCPUs (AMD EPYC).", "r²SCAN+rVV10 force constants by finite differences in our DFT code, 2 runs (5 atoms): 53 to 83 s each on 8 vCPUs (AMD EPYC)."]}